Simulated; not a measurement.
{"formula": "Ni2Rh7Ir2", "space_group": "P-1", "property": "relaxed structure and formation energy", "method": {"name": "r²SCAN", "program": "dft", "known_error": "On magnetic metals in our tests, it missed measured formation enthalpies by 0.08 eV per atom and volumes by 2% on average. Its competing phases and elements may have used any of our builds. Put on one zero, their energies agreed within 0.13 meV per atom in nine of ten, but about one magnetic run in fifty ended in another state."}, "notes": ["A learned potential took the relaxation's first steps, and DFT finished it. No distortion of lower symmetry was looked for, except any that an order of spins or orbitals brings, so the crystal may be unstable against one.", "The values with spin–orbit coupling rest on a further run, with no atom moved and the spins started along c. All the others leave it out.", "The hull is built from a list of measured and predicted phases of these elements, in the same method. Most of those were relaxed by a learned potential and then loosely by DFT, which in a few left the potential's cell as it was.", "In our tests the cohesive energies of 22 transition metals missed by 0.4 eV per atom on average, and a compound carries its elements' errors in proportion.", "The states at the Fermi level are averaged over about 0.1 eV.", "A label such as Rh1 counts that element's sites, in the structure's order.", "The formation energy is relative to ferromagnetic fcc Ni, fcc Rh and fcc Ir.", "Our list of phases has no other structure of this formula, so none was compared.", "r²SCAN can give a metal moments that are too large, or that the real one lacks, and can choose the wrong order."], "caution": "Some of these results are doubtful; see the notes after them.", "structure": {"cell": {"a": 4.602, "b": 5.954, "c": 5.953, "alpha": 107.24, "beta": 97.56, "gamma": 104.99}, "sites": [["Ni", "2i", 0.089, 0.3658, 0.8244], ["Rh", "1a", 0, 0, 0], ["Rh", "2i", 0.1804, 0.7237, 0.6374], ["Rh", "2i", 0.2703, 0.0935, 0.4583], ["Rh", "2i", 0.4533, 0.8117, 0.091], ["Ir", "2i", 0.3658, 0.4563, 0.2732]], "relaxed_in": "r²SCAN", "before_relaxation": {"source": "a calculated one from the Alexandria database", "space_group": "P-1", "cell": {"a": 4.652, "b": 6.011, "c": 6.026, "alpha": 107.14, "beta": 97.7, "gamma": 105.04}, "sites": [["Ni", "2i", 0.0902, 0.3656, 0.8242], ["Rh", "1a", 0, 0, 0], ["Rh", "2i", 0.1803, 0.7231, 0.6377], ["Rh", "2i", 0.2708, 0.0926, 0.4572], ["Rh", "2i", 0.4534, 0.8114, 0.0905], ["Ir", "2i", 0.3659, 0.4573, 0.2733]]}}, "values": {"formation_energy_eV_per_atom": 0.016, "energy_above_hull_meV_per_atom": 32, "cohesive_energy_eV_per_atom": 5.59, "band_gap_eV": 0.0, "states_at_fermi_level_per_eV_per_atom": 1.23, "unenhanced_sommerfeld_coefficient_mJ_per_K2_per_mol_of_atoms": 2.89, "density_g_per_cm3": 13.84, "volume_Å3_per_atom": 13.33, "magnetic_order": "ferromagnetic", "kind_of_order_is_decided_in_this_method": false, "net_moment_μB_per_formula_unit": 2.59, "formation_energy_with_spin_orbit_eV_per_atom": 0.009, "band_gap_with_spin_orbit_eV": 0.0, "states_at_fermi_level_with_spin_orbit_per_eV_per_atom": 1.23, "dimensions_of_bonding": 3, "is_polar": false, "nearest_neighbours_Å": {"Ni–Ni": 2.6, "Ni–Rh": 2.62, "Rh–Ir": 2.62, "Rh–Rh": 2.63}, "neighbours": {"Ni": "1 Ni at 2.60 Å, 8 Rh at 2.62 to 2.70 Å and 3 Ir (1 at 2.64, 1 at 2.65 and 1 at 2.67 Å) [cuboctahedron]", "Rh1": "2 Ni at 2.65 Å, 8 Rh (6 at 2.67 and 2 at 2.68 Å) and 2 Ir at 2.67 Å [cuboctahedron]", "Rh2": "7 Rh at 2.63 to 2.71 Å, 3 Ir (1 at 2.64, 1 at 2.65 and 1 at 2.67 Å) and 2 Ni at 2.65 and 2.70 Å [cuboctahedron]", "Rh3": "8 Rh at 2.63 to 2.71 Å, 2 Ir at 2.64 and 2.67 Å and 2 Ni at 2.68 and 2.69 Å [cuboctahedron]", "Rh4": "2 Ir at 2.62 and 2.66 Å, 3 Ni (2 at 2.62 and 1 at 2.65 Å) and 7 Rh at 2.64 to 2.73 Å [cuboctahedron]", "Ir": "8 Rh at 2.62 to 2.67 Å, 3 Ni (1 at 2.64, 1 at 2.65 and 1 at 2.67 Å) and 1 Ir at 2.65 Å [cuboctahedron]"}, "lowest_mixture_of_other_formulas": [{"formula": "Rh4Ir", "space_group": "I4/m", "share_of_atoms": 0.568, "formation_energy_eV_per_atom": -0.018, "structure_is_from": "Alexandria"}, {"formula": "Ni4Rh", "space_group": "I4/m", "share_of_atoms": 0.227, "formation_energy_eV_per_atom": -0.002, "structure_is_from": "Alexandria"}, {"formula": "Rh2Ir", "space_group": "Immm", "share_of_atoms": 0.204, "formation_energy_eV_per_atom": -0.025, "structure_is_from": "Alexandria"}], "energy_above_that_mixture_meV_per_atom": 32}, "notes_on_the_results": {"notes": ["The magnetic order is undecided, since the lowest states are too close to rank with confidence."]}, "run_times": {"relaxation_and_ground_state": ["The learned potential PET-OMat, first guess at the structure, which DFT may not use (11 atoms): 7 s on 4 vCPUs (Intel Xeon).", "r²SCAN single point (11 atoms, 80 k-points, spin-polarised): 34 s on 4 vCPUs (Intel Xeon).", "r²SCAN single point, 24 runs: from 14 s (11 atoms, 324 k-points, light settings) to 1.7 min (11 atoms, 672 k-points, spin-polarised) on 16 vCPUs, summing to 19 min.", "r²SCAN relaxation, 2 runs (spin-polarised): 26 s (11 atoms, 288 k-points, 5 steps) and 3.2 min (22 atoms, 352 k-points, 4 steps) on 16 vCPUs.", "r²SCAN single point with band energies, 2 runs (11 atoms, 704 k-points, bands at 352 k-points, spin-polarised): 1.7 to 1.9 min each on 16 vCPUs (Intel Xeon).", "r²SCAN single point with density of states (11 atoms, 140 k-points, 1,120-point k-mesh for the density of states, spin-polarised): 21 s on 16 vCPUs (AMD EPYC).", "r²SCAN+SOC single point with density of states (11 atoms, 140 k-points, 1,120-point k-mesh for the density of states): 1.9 min on 16 vCPUs (AMD EPYC).", "Together these used 7.7 vCPU-hours."]}}